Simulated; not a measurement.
{"formula": "VFeSb", "space_group": "F-43m", "property": "surface energy and work function", "of": {"face": "(1 1 0)", "termination": "VFeSb, with VFeSb at 2.07 Å beneath it as cut"}, "method": {"name": "r²SCAN on a slab", "program": "dft", "known_error": "In our r²SCAN tests on four faces of Fe and Ni, work functions were 0.25 to 1.0 eV too low, and Fe's mean surface energy matched measurement; other magnets' are untested."}, "notes": ["Those differ slightly, which adds to the error of any difference between the runs, and can by itself fail a check.", "The slab was started in the crystal's magnetic order, and no other was tried at the face.", "The surface stress is rough: in our test on one face of a metal, it went from 0.8 to 1.9 N/m with the mesh and the thickness.", "The moments are sizes, for each element's outermost atoms, however deep those lie. Each is within a sphere whose radius is about 0.4 of its atom's shortest bond, so a change in that bond at the face changes the value by that alone.", "The cut breaks 16.5 V–Sb (2.93 Å), 8.2 Fe–Sb (2.54 Å) and 8.2 V–Fe (2.54 Å) bonds per nm², for the two new faces together.", "The slab is bare and stoichiometric. A learned potential (PET-OMat) chose its cut and starting positions, from which r²SCAN relaxed it. A reconstruction may have been missed, and no other thickness was tried.", "The values leave out spin–orbit coupling.", "The remaining notes are on the crystal's structure and ground state.", "r²SCAN puts the magnetic metals Cr, Fe and Co too low in energy beside many of their compounds, so one that has been made can seem unstable, most of all where that element is among its competing phases.", "r²SCAN can give a metal moments that are too large, or that the real one lacks, and can choose the wrong order.", "r²SCAN's large moments on V made several metals' volumes over 5% too large in our tests."], "caution": "The crystal's structure or ground state is in some doubt; see the notes after the results.", "values": {"surface_energy_J_per_m2": 1.48, "work_function_eV": 4.51, "tensile_surface_stress_averaged_over_directions_N_per_m": 0.1, "outer_atoms_move_out_from_slab_middle_A": {"V": -0.07, "Fe": -0.01, "Sb": 0.26}, "moment_within_spheres_of_topmost_atoms_μB": {"V": 2.25, "Fe": 2.52}, "their_moment_within_spheres_in_the_crystal_μB": {"V": 1.55, "Fe": 1.81}}, "structure": {"cell": {"a": 5.856}, "sites": [["V", "4a", 0, 0, 0], ["Fe", "4c", 0.25, 0.25, 0.25], ["Sb", "4b", 0.5, 0.5, 0.5]], "relaxed_in": "r²SCAN", "starting_structure": "a calculated one from the Materials Project", "slab": {"atoms": 15, "thickness_A": 10.4, "surface_cell": {"a": 4.14, "b": 5.86, "gamma": 90.0}}}, "ground_state": {"method": "r²SCAN", "program": "dft", "energy_above_hull_meV_per_atom": 66, "magnetic_order": "ferrimagnetic"}, "notes_on_the_results": {"notes": ["The remaining notes are on the crystal's structure and ground state.", "Learned potentials relaxed some other structures of this formula and put them higher, and DFT didn't calculate them, so one may still be lower."]}, "run_times": {"this_property": ["The learned potential PET-OMat, first guess at the structure, which DFT may not use (3 atoms): 16 s on 4 vCPUs (AMD EPYC).", "The learned potential PET-OMat, screening and relaxations of candidate slabs, 3 runs (at most 96 atoms): from 24 s (1 face) to 2.5 min (7 faces) on 16 vCPUs (AMD EPYC), summing to 3.8 min.", "r²SCAN relaxation in a fixed cell, 3 runs (spin-polarised, cell with vacuum, 5 steps): from 28 s (12 atoms, 81 k-points) to 58 s (15 atoms, 63 k-points) on 16 vCPUs (AMD EPYC), summing to 2.3 min.", "r²SCAN single point, 4 runs (spin-polarised): from 35 s (12 atoms, 196 k-points, cell with vacuum) to 78 s (15 atoms, 140 k-points, cell with vacuum) on 16 vCPUs (AMD EPYC), summing to 3.9 min.", "r²SCAN single point (3 atoms, 3,920 k-points, spin-polarised): 2.2 min on 4 vCPUs (AMD EPYC).", "r²SCAN single point (3 atoms, 4,480 k-points, spin-polarised): 14 min on 4 vCPUs (AMD EPYC).", "Together these used 3.8 vCPU-hours.", "These runs were for 3 cuts of its faces together."]}}